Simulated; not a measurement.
{"formula": "SiP2O7", "space_group": "Pa-3", "property": "the electronic and static permittivities, Born charges and optical vibrations at Γ", "method": {"name": "a repeat of the dielectric response, starting from the crystal as relaxed in r²SCAN", "program": "VASP 6.6.1", "run_in": "r²SCAN", "the_first_calculation_was_run_in": "r²SCAN", "as_run": ["VASP calculated the response to a field from finite fields, and the vibrations at Γ from displacements in r²SCAN, for the crystal as our DFT code relaxed it."], "by_quantity": ["birefringence: r²SCAN, of the electrons alone, at long wavelengths; in size", "refractive index: r²SCAN, of the electrons alone, at long wavelengths"], "the_first_calculation_in_general": "Perturbation theory gives the electronic permittivity and, except in most magnets, the Born charges. Where it can't take the ground state's functional, another stands in. Harmonic vibrations give the ions' part. Against measurements, r²SCAN's electronic permittivity was typically 5% off (HSE06's 2%), at worst 31% high or 66% low, and the top frequency 3%. Across 120 crystals, r²SCAN's static permittivity was typically 4% off below 20, and 21% above. Our DFT code gives the electrons' response and force constants. A repeat uses VASP. Our own scripts take slopes where runs give only forces or Berry phases, impose symmetry and sum rules, find the modes, and apply Gonze and Lee's formulas.", "caveats": ["VASP's response to a field is on a fixed k-mesh, and unlike our DFT code's has no test of its own error.", "This is the small average cell, with straight P–O–P links. The real cubic crystal has a cell 27 times as large, in which most are bent."]}, "notes": ["VASP calculated the response to a field from finite fields, and the vibrations at Γ from displacements in r²SCAN, for the crystal as our DFT code relaxed it.", "VASP's response to a field is on a fixed k-mesh, and unlike our DFT code's has no test of its own error. We set its finite fields up to 2.5 times as strong as those from which VASP warns of tunnelling."], "structure": {"cell": {"a": 7.66}, "sites": [["Si", "4a", 0, 0, 0], ["P", "8c", 0.3805, 0.3805, 0.3805], ["O", "4b", 0.5, 0.5, 0.5], ["O", "24d", 0.0612, 0.6943, 0.3971]], "relaxed_in": "r²SCAN", "starting_structure": "a calculated one from the Materials Project"}, "values": {"electronic_permittivity": 2.57, "static_permittivity": 6.5, "refractive_index": 1.604, "birefringence": 0, "lowest_optical_vibration_at_Γ_in_cm⁻¹": 98, "highest_vibration_at_Γ_without_the_longitudinal_shift_in_cm⁻¹": 1361, "highest_vibration_at_Γ_with_the_longitudinal_shift_in_cm⁻¹": 1361}, "notes_on_the_results": {"notes": ["Electronic permittivity ε∞, with the ions held: 2.57. Well below the gap and above the vibrations, the mean gives a refractive index of 1.604.", "Born charges in e, as means over directions: Si +4.55, P +3.92, O1 −1.92 (principal values −3.95, −0.91 and −0.91), O2 −1.74 (principal values −3.02, −1.13 and −1.08).", "Static permittivity, with the ions free and the cell held: 6.47. Of the 3.89 that the ions add to the mean, 1.87 comes from the vibration at 441 cm⁻¹ (kinetic energy 56% O and 37% Si), 0.99 from that at 448 cm⁻¹ (66% O, 18% Si and 16% P) and 0.37 from that at 1203 cm⁻¹ (68% O and 31% P). The polar vibrations' mean frequency, weighted by what each adds and taken over inverse squares, is 437 cm⁻¹. That leaves out those under 142 cm⁻¹, which together add only 0.05.", "Optical vibrations at Γ, without the longitudinal shift, run from 98 to 1361 cm⁻¹, and number 117. The lowest one's kinetic energy is 84% O, and the highest one's 70% O and 30% P. With the field that a long polar wave brings, the polar vibrations reach 1346 cm⁻¹ at most, so the highest frequency is still the 1361 of one that isn't polar."]}, "run_times": {"this_calculation": ["VASP, r²SCAN finite-field permittivity and Born charges with their ground state (40 atoms, 3×3×3 k-mesh): 66 min on 16 vCPUs (AMD EPYC).", "VASP, r²SCAN forces in one displaced cell for Γ phonons, 10 runs (40 atoms, 3×3×3 k-mesh): 3.8 to 7.8 min each on 16 vCPUs, summing to 51 min.", "Together these used 31 vCPU-hours."]}}